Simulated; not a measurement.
{"formula": "FeOCl", "space_group": "Pmmn", "property": "the elastic constants, and the bulk, shear and Young's moduli", "method": {"name": "small strains, starting from the crystal as relaxed in revPBE", "program": "our DFT code", "run_in": "revPBE", "as_run": ["Our DFT code strained the relaxed crystal, in revPBE."], "by_quantity": ["elastic constant C₁₁, elastic constant C₁₂, elastic constant C₁₃, elastic constant C₃₃, elastic constant C₄₄, elastic constant C₆₆: revPBE; from a calculation that gave no moduli"], "in_general": "The cell is strained slightly along each independent direction, its atoms are relaxed, and the elastic constants are read from the stresses, in the ground state's own method and magnetic order. The moduli are Hill's means for a dense polycrystal at 0 K. They say how a perfect crystal gives at first, and nothing of when it yields or breaks. Our DFT code, VASP or ABINIT gives the forces and stresses, and our own scripts fit the constants to them. Outside our DFT code they also relax the atoms, and they correct VASP's stress for its cutoff."}, "notes": ["Our DFT code strained the relaxed crystal, in revPBE."], "caution": "Some of these results are doubtful; see the notes after them.", "values": {"bulk_modulus_in_GPa": null, "shear_modulus_in_GPa": null, "Young's_modulus_in_GPa": null}, "structure": {"origin_choice": 2, "cell": {"a": 3.404, "b": 3.739, "c": 10.289}, "sites": [["Fe", "2a", 0.25, 0.25, 0.0921], ["O", "2b", 0.25, 0.75, 0.0388], ["Cl", "2b", 0.25, 0.75, 0.7443]], "relaxed_in": "revPBE", "starting_structure": "a measured one from the Crystallography Open Database"}, "notes_on_the_results": {"notes": ["Elastic constants in GPa (atoms relaxed under strains of about 1%, x along a and y in the plane of a and b, averaged over magnetic domains): C₁₁ = 89.4, C₁₂ = 37.9, C₁₃ = 0.2, C₂₂ = 88.6, C₂₃ = 0.0, C₃₃ = 0.7, C₄₄ = −0.2, C₅₅ = 0.1, C₆₆ = 35.7.", "No moduli are given, since a strain in the proportions ε₄ = 1, ε₅ = 0.1 costs too little to tell whether the crystal is mechanically stable."], "on_the_method": {"caveats": ["Its layers, chains or molecules are all but unbound in this functional, so its volume probably depends on where the relaxation stopped."]}}, "run_times": {"this_calculation": ["Our DFT code, revPBE relaxation in a fixed cell for the elastic constants, 9 runs (12 atoms, 864 k-points, spin-polarised): from 24 s (1 step) to 3.8 min (6 steps) on 16 vCPUs, summing to 21 min.", "Our DFT code, revPBE single point for the elastic constants (12 atoms, 864 k-points, spin-polarised): 23 s on 16 vCPUs (AMD EPYC).", "Together these used 5.8 vCPU-hours."]}}